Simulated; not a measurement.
{"formula": "Y2Fe3CoSi4", "space_group": "P-4m2", "property": "magnetic moments under pressure", "method": {"name": "r²SCAN, from cells of slightly less and more volume with the shape and atoms relaxed, at 0 K", "program": "dft", "known_error": "In our tests of r²SCAN on three strongly magnetic metals, the net moment's fall with pressure was within 12% of the measured one in two of them, but three times too small in YFe₂, and in 29 crystals whose d ln m/d ln V was 1 or more, another meta-GGA found no magnetic order in half, and typically differed by a factor of two in the rest."}, "notes": ["The remaining notes are on the crystal's structure and ground state.", "r²SCAN puts the magnetic metals Cr, Fe and Co too low in energy beside many of their compounds, so one that has been made can seem unstable, most of all where that element is among its competing phases.", "r²SCAN can give a metal moments that are too large, or that the real one lacks, and can choose the wrong order."], "caution": "The crystal's structure or ground state is in some doubt; see the notes after the results.", "values": {"log_moment_slope_with_log_volume": 4.21, "hydrostatic_bulk_modulus_GPa": 124}, "structure": {"cell": {"a": 3.9, "c": 9.944}, "sites": [["Y", "2g", 0, 0.5, 0.262], ["Fe", "1a", 0, 0, 0], ["Fe", "1b", 0.5, 0.5, 0], ["Fe", "1c", 0.5, 0.5, 0.5], ["Co", "1d", 0, 0, 0.5], ["Si", "2g", 0, 0.5, 0.6133], ["Si", "2g", 0, 0.5, 0.8621]], "relaxed_in": "r²SCAN", "starting_structure": "a guess, made by putting other elements into another crystal's structure, and relaxing or resizing it with learned potentials"}, "ground_state": {"method": "r²SCAN", "program": "dft", "energy_above_hull_meV_per_atom": 23, "magnetic_order": "ferrimagnetic", "kind_of_order_is_decided_in_this_method": false}, "notes_on_the_results": {"notes": ["With 2% less and more volume (steps of 0.02 in ln V), and the shape and atoms relaxed, in the same magnetic order, the pressure changes by +2.63 and −2.34 GPa, which is a bulk modulus of 124 GPa. Each 1% of volume changes a by 0.33% and c by 0.34%.", "The integral of the spin density's size, which is 0.72 μB per atom, changes by −8.74% when squeezed and by +8.10% when stretched, so d ln m/d ln V is 4.21. The net moment changes by −0.018 and +0.017 μB per formula unit.", "The remaining notes are on the crystal's structure and ground state.", "The magnetic order is undecided, since the lowest states are too close to rank with confidence."]}, "run_times": {"this_property": ["r²SCAN relaxation in a fixed cell, 5 runs (10 atoms, 588 k-points, spin-polarised): from 21 s (1 step) to 47 s (3 steps) on 16 vCPUs (AMD EPYC), summing to 3.0 min."]}}